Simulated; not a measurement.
{"formula": "Na3La3PaS8", "space_group": "R-3m", "property": "orbital make-up of the electronic states", "method": {"name": "r²SCAN+rVV10, with Löwdin's projections of the states", "program": "our DFT code", "known_error": "In our tests on 61 crystals, our DFT code and VASP agreed within 0.05 eV on a centre and 1 point on a share nine times in ten, but another choice of orbitals often changes a share by 10 to 60% of itself, and typically moves a centre by 0.1 eV, or by 0.3 for an early metal's d and 0.7 for a metal's p."}, "notes": ["Our DFT code projects the states on free atoms' orbitals, made orthogonal by Löwdin's method, and our own script averages over energy, so counts and shares are approximate.", "A shell's centre is the mean energy of the middle 80% of its filled states, over all its element's atoms, and its marks are the means around their 10% and 90% points. Its count includes its share of the bonds, so a formally empty shell has one too.", "In reality the 5f states of Pa are much changed by spin–orbit coupling and by correlation, which are left out, so their figures are only a rough guide.", "The shares of the highest filled and the lowest empty state are means over any states that are degenerate with them. Those within 0.3 eV can differ, since a flatter band nearby can outweigh that state.", "The rest of the states lies in shells that aren't named, such as most elements' outer s, or in no orbital, as between the atoms. Most metals' empty p shells aren't projected on, so their neighbours' counts and shares take in part of that weight.", "The d shells of La and Pa are wide enough to take in part of the neighbours' states, so their weight in the filled states can be too high.", "The f shell of La is empty in the free atom, so its count is mixed in from other states, and its weight in the filled states depends much on the projection.", "r²SCAN puts the empty f levels of La too low, so their share of the lowest empty states can be too high.", "The remaining notes are on the crystal's structure and ground state.", "Few compounds of Pa have been made, so a missing competing phase is likelier than usual.", "A partly filled 5f shell has several states in r²SCAN, and a calculation can end in one that is up to 0.1 eV per atom above the lowest, with another gap and another ranking of the magnetic orders.", "r²SCAN puts the filled 5f levels of protactinium too high and the empty ones too low, so the real gap may be much wider than r²SCAN's.", "With spin–orbit coupling a gap in r²SCAN+rVV10 is usually too narrow, so it needn't be nearer the real one than the gap without.", "r²SCAN+rVV10 can choose the wrong magnetic order, or give one to a crystal that really has none."], "caution": "The crystal's structure or ground state is in some doubt; see the notes after the results.", "structure": {"cell": {"a": 8.401, "c": 19.48}, "sites": [["Na", "9d", 0.5, 0, 0.5], ["La", "9e", 0.5, 0, 0], ["Pa", "3a", 0, 0, 0], ["S", "6c", 0, 0, 0.2538], ["S", "18h", 0.1582, 0.8418, 0.0765]], "relaxed_in": "r²SCAN+rVV10", "starting_structure": "a calculated one from the Alexandria database"}, "values": {"filled_shells": {"La 5d": {"electrons_per_atom": 1.7, "centre_eV": null, "lower_mark_eV": null, "upper_mark_eV": -3.0}, "La 4f": {"electrons_per_atom": 0.2, "centre_eV": -2.96, "lower_mark_eV": -4.0, "upper_mark_eV": -2.5}, "Pa 6d": {"electrons_per_atom": 2.4, "centre_eV": null, "lower_mark_eV": null, "upper_mark_eV": -3.4}, "Pa 5f": {"electrons_per_atom": 1.8, "centre_eV": -1.33, "lower_mark_eV": -3.4, "upper_mark_eV": 0.0}, "S 3p": {"electrons_per_atom": 4.7, "centre_eV": -3.47, "lower_mark_eV": -4.5, "upper_mark_eV": -2.6}}, "shares_within_0.3_eV_of_the_valence_band_top_percent": {"Pa 5f": 94, "La 5d": 3, "S 3p": 1, "La 4f": 1, "the rest": 1}, "shares_within_0.3_eV_of_the_conduction_band_bottom_percent": {"La 5d": 39, "Pa 5f": 38, "Pa 6d": 7, "S 3p": 6, "La 4f": 4, "the rest": 6}, "shares_of_the_highest_filled_state_percent": {"Pa 5f": 98, "La 4f": 1}, "shares_of_the_lowest_empty_state_percent": {"La 5d": 58, "Pa 6d": 24, "S 3p": 11, "the rest": 8}, "other_spins_edge_below_the_valence_band_top_eV": 2.34, "other_spins_edge_above_the_conduction_band_bottom_eV": 0.08, "top_and_bottom_have_opposite_spins": false}, "ground_state": {"method": "r²SCAN+rVV10", "program": "our DFT code", "energy_above_hull_meV_per_atom": 50, "magnetic_order": "ferromagnetic", "kind_of_order_is_decided_in_this_method": false}, "notes_on_the_results": {"notes": ["Part of La 5d lies far down, among the s bands, which pull its lower mark down to −12.7 eV, and can pull its centre too, which comes out at −4.71 eV, so neither is given as a value.", "Part of Pa 6d lies far down, among the s bands, which pull its lower mark down to −13.2 eV, and can pull its centre too, which comes out at −5.48 eV, so neither is given as a value.", "Energies are from the valence-band top, and states are counted down to −12 eV, or −17 for La 5d, Pa 6d and S 3p. A shell may have gaps between its marks, so its centre is a mean and needn't be a level. Weight in a distant band can pull a mark far out, and the centre too.", "The remaining notes are on the crystal's structure and ground state.", "The ground state's moments on protactinium are the spins alone, without the orbital moments that spin–orbit coupling brings. The real moments on protactinium, and their order, may be quite different, or they may vanish.", "The magnetic order is undecided, since the lowest states are too close to rank with confidence. The spins lie 8.1 Å or more apart and hardly couple, so they would be paramagnetic at all but the lowest temperatures.", "The gap depends on the order: in r²SCAN+rVV10 and on the same k-points, another state, with opposed spins and no net moment, has a gap that is 0.06 eV wider."]}, "run_times": {"this_property": ["Our DFT code, r²SCAN+rVV10 single point with density of states (15 atoms, 5×5×5 k-mesh, 8×8×8 k-mesh for the density of states, spin-polarised): 39 s on 16 vCPUs (AMD EPYC)."]}}